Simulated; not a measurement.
{"material": "amorphous Al₀.₈Zr₀.₂O₁.₆ on Si", "family": "amorphous insulators on silicon, germanium and other cubic channels", "design": {"channel": "Si", "host": "Al", "guest": "Zr", "share": 0.2, "nitrogen": 0}, "what": "one periodic stack of amorphous Al₀.₈Zr₀.₂O₁.₆ and Si(001), with two interfaces", "formula": "Al40Zr10O96Si88", "method": "A stack is periodic, with two abrupt interfaces on Si(001), and has no native oxide, interlayer, hydrogen or fixed charge. The insulator has just enough extra anions to take the electrons of the faces' cut bonds. The insulator was melted and quenched between the faces by the learned potential PET-MAD, with every mass set to 25 u, under restraints that keep the channel whole, its back bonds free of anions, the anions apart and the film unpolarised. Then r²SCAN relaxed it for up to about eight steps at one k-point, with the channel's inner planes held, and lined up the two sides by the potentials at their atoms. The insulator's edges are medians over 6 cells of the glass alone, which PET-MAD quenched and r²SCAN relaxed. They are from PBE0 with 1/ε∞ of exact exchange, in one snapshot of PET-MAD's zero-point and 300 K vibrations. The channel's edges are HSE06's at r²SCAN's lattice, with the valence edge raised as spin–orbit coupling raises r²SCAN's. The code is our DFT code, but for the channel's lattice and spin–orbit shift and the glass's ε∞, which are VASP's.", "check_against_measurements": {"summary": "This method failed its check, against internal photoemission from one group on 12 channels and photoemission from seven groups on silicon. Between channels, a change in the insulator's conduction edge over the channel's valence edge was 0.68 eV off (root mean square), where 0.5 was allowed and predicting no change gives 0.70. A change of insulator was 0.69 eV off for electrons, against 0.64, and 0.87 for holes, against 0.92. Without silica, both were about twice as far off as predicting no change. Against internal photoemission, the conduction edges of insulators other than silica lay 0.5 eV too low on silicon, on average, and 0.5 eV too high on germanium. Barriers for holes were 0.7 eV too high on average, and Al₂O₃'s and HfO₂'s on silicon 0.9 to 2.3 eV too high. Nine of the alloy channels weren't compared, SiGe among them. The channel's gap, which the barrier for electrons subtracts, is unchecked, as are the density, the permittivity and the bonds.", "properties": {}}, "caveats": ["The potential feels no long-range field, and it sets where the ions near the interface end up, and so the interface's dipole. Melting eight pairs again in r²SCAN moved their mean barriers by up to 0.7 eV, and the standard errors leave that out.", "A stack has a gap if r²SCAN gives it over 0.3 eV at its one k-point. The others are averaged in, and the mean is unsound if they are the majority.", "By our own rule, a cell is partly crystallised if its cations' strongest Bragg peak is over half a perfect crystal's. Glassy ones have 0.15 to 0.4 of it, and some lie between.", "The hybrid's gaps of these glasses can miss those of real films by about 2 eV either way. Silica's is 9.9 eV against a measured 8.9 (Afanas'ev and Stesmans, 2000)."], "why_null": "On silicon, melts by this potential put the conduction edges of Al₂O₃, AlN and ZrO₂ 0.9 to 1.7 eV below those from internal photoemission, so such melts' barriers are left null where the cations are mostly Al or mostly Zr.", "against_photoemission": "This very pair wasn't compared. In the check's Al₂O₃ on Si, the insulator's conduction edge over the channel's valence edge is 1.37 eV below the median of 4 series of measurements (whose values span 0.6 eV), and the barrier for holes is 1.87 eV above the median of 6 series of measurements (whose values span 1.0 eV). This design may miss by another amount.", "this_stack": {"electron_barrier_ev": null, "hole_barrier_ev": null, "r2scan_gap_at_one_k_point_ev": 0.645}, "mean_of_all_stacks": {"electron_barrier_ev": null, "hole_barrier_ev": null, "percent_with_a_gap": 100.0}, "partly_crystallised": false, "strongest_bragg_peak_of_the_cations": 0.272, "mean_atom_of_the_channel_faces": {"bonds_to_insulator_anions": 2.0, "bonds_to_insulator_cations": 0.0, "bonds_along_the_face": 0.0, "share_with_under_four_bonds": 0.0}, "largest_force_left_ev_angstrom": 0.045, "quench_ps": 13.8, "structure_from_learned_potential": {"lattice_angstrom": [[10.88, 0.0, 0.0], [0.0, 10.88, 0.0], [0.0, 0.0, 30.79]], "sites_fractional": [["Si", 0.0239, 0.0068, 0.4455], ["Si", 0.225, 0.2214, 0.4466], ["Si", 0.0228, 0.5125, 0.4456], ["Si", 0.2277, 0.7199, 0.4438], ["Si", 0.5231, 0.0148, 0.4402], ["Si", 0.7142, 0.2357, 0.4505], ["Si", 0.5201, 0.5282, 0.4406], ["Si", 0.7255, 0.7446, 0.4408], ["Si", 0.126, 0.3702, 0.4002], ["Si", 0.3724, 0.1235, 0.4004], ["Si", 0.1274, 0.8698, 0.3989], ["Si", 0.3706, 0.6231, 0.3971], ["Si", 0.6238, 0.3758, 0.3999], ["Si", 0.8731, 0.1268, 0.4058], ["Si", 0.6247, 0.8778, 0.3934], ["Si", 0.8768, 0.6259, 0.4023], ["Si", 0.9957, 0.2482, 0.3564], ["Si", 0.2511, 0.9977, 0.3545], ["Si", 0.9978, 0.749, 0.3548], ["Si", 0.2487, 0.4944, 0.3539], ["Si", 0.4969, 0.2509, 0.3552], ["Si", 0.7562, 0.0054, 0.3545], ["Si", 0.496, 0.7497, 0.3527], ["Si", 0.7529, 0.5003, 0.3557], ["Si", 0.125, 0.125, 0.3092], ["Si", 0.375, 0.375, 0.3092], ["Si", 0.125, 0.625, 0.3092], ["Si", 0.375, 0.875, 0.3092], ["Si", 0.625, 0.125, 0.3092], ["Si", 0.875, 0.375, 0.3092], ["Si", 0.625, 0.625, 0.3092], ["Si", 0.875, 0.875, 0.3092], ["Si", 0.0, 0.0, 0.265], ["Si", 0.25, 0.25, 0.265], ["Si", 0.0, 0.5, 0.265], ["Si", 0.25, 0.75, 0.265], ["Si", 0.5, 0.0, 0.265], ["Si", 0.75, 0.25, 0.265], ["Si", 0.5, 0.5, 0.265], ["Si", 0.75, 0.75, 0.265], ["Si", 0.125, 0.375, 0.2208], ["Si", 0.375, 0.125, 0.2208], ["Si", 0.125, 0.875, 0.2208], ["Si", 0.375, 0.625, 0.2208], ["Si", 0.625, 0.375, 0.2208], ["Si", 0.875, 0.125, 0.2208], ["Si", 0.625, 0.875, 0.2208], ["Si", 0.875, 0.625, 0.2208], ["Si", 0.0, 0.25, 0.1767], ["Si", 0.25, 0.0, 0.1767], ["Si", 0.0, 0.75, 0.1767], ["Si", 0.25, 0.5, 0.1767], ["Si", 0.5, 0.25, 0.1767], ["Si", 0.75, 0.0, 0.1767], ["Si", 0.5, 0.75, 0.1767], ["Si", 0.75, 0.5, 0.1767], ["Si", 0.125, 0.125, 0.1325], ["Si", 0.375, 0.375, 0.1325], ["Si", 0.125, 0.625, 0.1325], ["Si", 0.375, 0.875, 0.1325], ["Si", 0.625, 0.125, 0.1325], ["Si", 0.875, 0.375, 0.1325], ["Si", 0.625, 0.625, 0.1325], ["Si", 0.875, 0.875, 0.1325], ["Si", 0.0044, 0.0003, 0.0894], ["Si", 0.2435, 0.2558, 0.0881], ["Si", 0.9995, 0.5059, 0.0882], ["Si", 0.249, 0.7502, 0.0875], ["Si", 0.4974, 0.0058, 0.089], ["Si", 0.7442, 0.254, 0.0897], ["Si", 0.5012, 0.5034, 0.0871], ["Si", 0.7492, 0.7491, 0.0876], ["Si", 0.1309, 0.3936, 0.043], ["Si", 0.3684, 0.13, 0.0452], ["Si", 0.1295, 0.8809, 0.0428], ["Si", 0.376, 0.63, 0.0426], ["Si", 0.6303, 0.3806, 0.0426], ["Si", 0.877, 0.1316, 0.0505], ["Si", 0.6303, 0.8876, 0.0465], ["Si", 0.8746, 0.624, 0.042], ["Si", 0.9882, 0.2699, 0.009], ["Si", 0.2777, 0.9833, 0.9976], ["Si", 0.9804, 0.7764, 0.0027], ["Si", 0.2774, 0.4913, 0.9928], ["Si", 0.4763, 0.2746, 0.005], ["Si", 0.78, 0.9924, 0.0043], ["Si", 0.4896, 0.7796, 0.0055], ["Si", 0.7819, 0.4725, 0.9954], ["O", 0.6609, 0.7173, 0.88], ["O", 0.9927, 0.8606, 0.8673], ["O", 0.3773, 0.0286, 0.7688], ["Zr", 0.6211, 0.1778, 0.6508], ["O", 0.6651, 0.9217, 0.5715], ["Al", 0.6919, 0.3304, 0.5528], ["O", 0.3757, 0.5985, 0.7335], ["Al", 0.7126, 0.7822, 0.5384], ["O", 0.4442, 0.2754, 0.7374], ["O", 0.8273, 0.405, 0.5692], ["Al", 0.5159, 0.5852, 0.7604], ["O", 0.4814, 0.4956, 0.4902], ["Al", 0.9907, 0.0918, 0.774], ["O", 0.7492, 0.8192, 0.4853], ["O", 0.4941, 0.0831, 0.8824], ["O", 0.6247, 0.6348, 0.4533], ["O", 0.1663, 0.7009, 0.878], ["Al", 0.227, 0.6696, 0.76], ["O", 0.377, 0.3792, 0.9896], ["O", 0.962, 0.1256, 0.8996], ["O", 0.4334, 0.3355, 0.887], ["O", 0.4146, 0.8429, 0.8974], ["O", 0.4454, 0.5991, 0.8906], ["O", 0.905, 0.6092, 0.8879], ["Al", 0.799, 0.1018, 0.9085], ["Al", 0.3649, 0.9896, 0.8965], ["Al", 0.4431, 0.8658, 0.7798], ["Al", 0.7626, 0.0487, 0.5863], ["Al", 0.2353, 0.8532, 0.5818], ["Al", 0.7377, 0.5756, 0.8965], ["O", 0.6255, 0.2079, 0.8131], ["Zr", 0.3693, 0.7219, 0.6742], ["Zr", 0.1895, 0.5527, 0.5995], ["Zr", 0.3057, 0.3817, 0.7705], ["O", 0.7138, 0.6574, 0.6285], ["Zr", 0.1176, 0.2269, 0.6894], ["O", 0.123, 0.1151, 0.4599], ["Al", 0.5135, 0.9149, 0.5952], ["Al", 0.729, 0.3197, 0.8452], ["O", 0.2116, 0.7613, 0.7136], ["O", 0.6192, 0.121, 0.4561], ["O", 0.7784, 0.359, 0.7888], ["O", 0.816, 0.7665, 0.8122], ["O", 0.6942, 0.2225, 0.8927], ["O", 0.6865, 0.1956, 0.5863], ["O", 0.1249, 0.6178, 0.4598], ["Zr", 0.1648, 0.8537, 0.8302], ["O", 0.0638, 0.2617, 0.5527], ["O", 0.2942, 0.2542, 0.8194], ["O", 0.5089, 0.8279, 0.6444], ["Al", 0.8649, 0.9147, 0.836], ["Al", 0.1121, 0.1176, 0.93], ["O", 0.7342, 0.524, 0.9493], ["Al", 0.5345, 0.2235, 0.9083], ["Al", 0.5737, 0.5709, 0.5281], ["Al", 0.4234, 0.8261, 0.5119], ["O", 0.386, 0.8824, 0.9903], ["O", 0.8809, 0.3499, 0.8673], ["O", 0.7242, 0.292, 0.4993], ["O", 0.1442, 0.3908, 0.6607], ["Al", 0.9688, 0.391, 0.541], ["O", 0.4618, 0.29, 0.6326], ["Al", 0.9712, 0.4838, 0.8608], ["Al", 0.6551, 0.7757, 0.8251], ["O", 0.0814, 0.7314, 0.7887], ["Al", 0.2292, 0.2798, 0.546], ["O", 0.1039, 0.4027, 0.871], ["O", 0.1761, 0.2059, 0.8896], ["O", 0.2509, 0.8443, 0.6396], ["O", 0.5388, 0.7311, 0.536], ["O", 0.4588, 0.8283, 0.7239], ["Al", 0.6121, 0.0616, 0.8403], ["Al", 0.93, 0.0298, 0.6683], ["O", 0.0343, 0.1291, 0.6382], ["O", 0.654, 0.464, 0.863], ["O", 0.8865, 0.5271, 0.6557], ["O", 0.4813, 0.9469, 0.4837], ["O", 0.9894, 0.353, 0.7262], ["O", 0.2968, 0.7678, 0.4866], ["Al", 0.2804, 0.5896, 0.891], ["O", 0.2464, 0.0203, 0.9432], ["Al", 0.0685, 0.1103, 0.5817], ["Al", 0.9673, 0.9041, 0.5425], ["O", 0.11, 0.9473, 0.5691], ["O", 0.5741, 0.9204, 0.8136], ["Al", 0.937, 0.3675, 0.7794], ["O", 0.3811, 0.5656, 0.6332], ["Al", 0.5179, 0.7325, 0.9099], ["O", 0.2963, 0.4065, 0.5743], ["O", 0.2736, 0.2729, 0.493], ["O", 0.0054, 0.2353, 0.8061], ["Al", 0.5772, 0.8951, 0.6924], ["Al", 0.1162, 0.8015, 0.6693], ["Al", 0.4378, 0.4301, 0.6039], ["O", 0.8865, 0.3638, 0.9858], ["O", 0.6881, 0.2798, 0.6977], ["O", 0.2722, 0.0013, 0.8499], ["O", 0.0267, 0.5167, 0.573], ["O", 0.7047, 0.8086, 0.7067], ["O", 0.6359, 0.5259, 0.7283], ["O", 0.9109, 0.6332, 0.7302], ["O", 0.9838, 0.8817, 0.6693], ["O", 0.9537, 0.5173, 0.8056], ["Al", 0.0205, 0.2524, 0.8652], ["Al", 0.2584, 0.1023, 0.8], ["O", 0.9861, 0.9299, 0.4881], ["Zr", 0.847, 0.5952, 0.5895], ["O", 0.9098, 0.0471, 0.5655], ["O", 0.3811, 0.8947, 0.5631], ["O", 0.2447, 0.1571, 0.5845], ["O", 0.9738, 0.4399, 0.488], ["Al", 0.4821, 0.4703, 0.8558], ["O", 0.5443, 0.0579, 0.6995], ["O", 0.545, 0.7048, 0.7945], ["O", 0.9808, 0.1069, 0.7173], ["O", 0.1122, 0.643, 0.6522], ["O", 0.5568, 0.7237, 0.9636], ["O", 0.8772, 0.8819, 0.9932], ["O", 0.7493, 0.9934, 0.8675], ["O", 0.877, 0.781, 0.5631], ["O", 0.0324, 0.7368, 0.9558], ["O", 0.5233, 0.2035, 0.9627], ["O", 0.294, 0.1346, 0.6757], ["Al", 0.9326, 0.67, 0.7845], ["O", 0.3063, 0.4833, 0.8447], ["O", 0.2145, 0.2225, 0.7474], ["O", 0.3091, 0.7782, 0.7971], ["O", 0.2453, 0.5322, 0.9432], ["O", 0.7751, 0.0518, 0.646], ["O", 0.489, 0.0625, 0.6164], ["O", 0.1729, 0.5101, 0.7548], ["Al", 0.3991, 0.1216, 0.7211], ["Al", 0.2649, 0.3329, 0.869], ["Zr", 0.7533, 0.6406, 0.6903], ["O", 0.8705, 0.0135, 0.7942], ["Zr", 0.0316, 0.5118, 0.6937], ["O", 0.0697, 0.181, 0.9779], ["O", 0.2155, 0.7002, 0.5689], ["O", 0.752, 0.0564, 0.9586], ["O", 0.5675, 0.4403, 0.5683], ["Al", 0.3605, 0.157, 0.6235], ["O", 0.1226, 0.0111, 0.7915], ["Al", 0.0172, 0.7275, 0.9012], ["O", 0.4921, 0.45, 0.7943], ["O", 0.7282, 0.6119, 0.5394], ["Zr", 0.6232, 0.3303, 0.7536]]}, "structure_after_r2scan": {"lattice_angstrom": [[10.88, 0.0, 0.0], [0.0, 10.88, 0.0], [0.0, 0.0, 30.79]], "sites_fractional": [["Si", 0.0241, 0.0053, 0.4424], ["Si", 0.2264, 0.218, 0.444], ["Si", 0.0235, 0.5095, 0.4431], ["Si", 0.2267, 0.7182, 0.4414], ["Si", 0.5241, 0.0109, 0.4382], ["Si", 0.7155, 0.2311, 0.4472], ["Si", 0.5212, 0.5243, 0.4378], ["Si", 0.7269, 0.7407, 0.4378], ["Si", 0.1275, 0.368, 0.3991], ["Si", 0.3735, 0.1204, 0.3995], ["Si", 0.1276, 0.8683, 0.3973], ["Si", 0.3707, 0.6214, 0.3963], ["Si", 0.6248, 0.3725, 0.3983], ["Si", 0.8733, 0.1253, 0.4048], ["Si", 0.6261, 0.876, 0.392], ["Si", 0.8778, 0.6228, 0.4012], ["Si", 0.9958, 0.2473, 0.3555], ["Si", 0.2508, 0.997, 0.3535], ["Si", 0.9975, 0.7475, 0.3539], ["Si", 0.2483, 0.494, 0.353], ["Si", 0.4966, 0.2489, 0.3542], ["Si", 0.7561, 0.0054, 0.3535], ["Si", 0.4957, 0.7487, 0.3521], ["Si", 0.7524, 0.4994, 0.3546], ["Si", 0.125, 0.125, 0.3092], ["Si", 0.375, 0.375, 0.3092], ["Si", 0.125, 0.625, 0.3092], ["Si", 0.375, 0.875, 0.3092], ["Si", 0.625, 0.125, 0.3092], ["Si", 0.875, 0.375, 0.3092], ["Si", 0.625, 0.625, 0.3092], ["Si", 0.875, 0.875, 0.3092], ["Si", 0.0, 0.0, 0.265], ["Si", 0.25, 0.25, 0.265], ["Si", 0.0, 0.5, 0.265], ["Si", 0.25, 0.75, 0.265], ["Si", 0.5, 0.0, 0.265], ["Si", 0.75, 0.25, 0.265], ["Si", 0.5, 0.5, 0.265], ["Si", 0.75, 0.75, 0.265], ["Si", 0.125, 0.375, 0.2208], ["Si", 0.375, 0.125, 0.2208], ["Si", 0.125, 0.875, 0.2208], ["Si", 0.375, 0.625, 0.2208], ["Si", 0.625, 0.375, 0.2208], ["Si", 0.875, 0.125, 0.2208], ["Si", 0.625, 0.875, 0.2208], ["Si", 0.875, 0.625, 0.2208], ["Si", 0.0, 0.25, 0.1767], ["Si", 0.25, 0.0, 0.1767], ["Si", 0.0, 0.75, 0.1767], ["Si", 0.25, 0.5, 0.1767], ["Si", 0.5, 0.25, 0.1767], ["Si", 0.75, 0.0, 0.1767], ["Si", 0.5, 0.75, 0.1767], ["Si", 0.75, 0.5, 0.1767], ["Si", 0.125, 0.125, 0.1325], ["Si", 0.375, 0.375, 0.1325], ["Si", 0.125, 0.625, 0.1325], ["Si", 0.375, 0.875, 0.1325], ["Si", 0.625, 0.125, 0.1325], ["Si", 0.875, 0.375, 0.1325], ["Si", 0.625, 0.625, 0.1325], ["Si", 0.875, 0.875, 0.1325], ["Si", 0.0043, 0.9997, 0.0885], ["Si", 0.2444, 0.2535, 0.0879], ["Si", 0.0002, 0.5042, 0.0875], ["Si", 0.2498, 0.7483, 0.0871], ["Si", 0.4987, 0.0032, 0.0885], ["Si", 0.746, 0.2516, 0.0891], ["Si", 0.501, 0.5025, 0.0866], ["Si", 0.7496, 0.7476, 0.0874], ["Si", 0.1291, 0.3873, 0.0422], ["Si", 0.3678, 0.126, 0.0444], ["Si", 0.127, 0.8752, 0.0416], ["Si", 0.3734, 0.6261, 0.041], ["Si", 0.6282, 0.3765, 0.0421], ["Si", 0.8755, 0.1275, 0.0481], ["Si", 0.629, 0.8825, 0.0452], ["Si", 0.8718, 0.6203, 0.041], ["Si", 0.9858, 0.2672, 0.0066], ["Si", 0.2778, 0.976, 0.9978], ["Si", 0.9775, 0.7705, 0.001], ["Si", 0.2747, 0.4818, 0.9926], ["Si", 0.4755, 0.2699, 0.0041], ["Si", 0.7782, 0.9853, 0.0028], ["Si", 0.4883, 0.7747, 0.0038], ["Si", 0.7783, 0.4671, 0.995], ["O", 0.6515, 0.698, 0.8777], ["O", 0.9893, 0.8417, 0.8651], ["O", 0.3758, 0.0162, 0.7672], ["Zr", 0.622, 0.1664, 0.6478], ["O", 0.6657, 0.9115, 0.5694], ["Al", 0.693, 0.3211, 0.5499], ["O", 0.3719, 0.5883, 0.7312], ["Al", 0.7124, 0.773, 0.5354], ["O", 0.4398, 0.2609, 0.7364], ["O", 0.8282, 0.3955, 0.5668], ["Al", 0.5122, 0.5739, 0.7582], ["O", 0.4849, 0.4886, 0.4877], ["Al", 0.9954, 0.0748, 0.7714], ["O", 0.7514, 0.8128, 0.483], ["O", 0.4892, 0.0614, 0.8831], ["O", 0.6239, 0.6328, 0.4497], ["O", 0.1565, 0.6766, 0.8749], ["Al", 0.2225, 0.6629, 0.7572], ["O", 0.377, 0.3727, 0.986], ["O", 0.9569, 0.1071, 0.8963], ["O", 0.4278, 0.3125, 0.8826], ["O", 0.4001, 0.8157, 0.8941], ["O", 0.4391, 0.577, 0.8889], ["O", 0.8974, 0.5917, 0.8851], ["Al", 0.7953, 0.0835, 0.9067], ["Al", 0.3621, 0.966, 0.8993], ["Al", 0.4428, 0.8502, 0.778], ["Al", 0.7639, 0.0386, 0.5833], ["Al", 0.2353, 0.8404, 0.5787], ["Al", 0.7304, 0.5588, 0.8952], ["O", 0.6198, 0.1911, 0.8098], ["Zr", 0.3678, 0.7111, 0.6719], ["Zr", 0.1878, 0.5377, 0.5985], ["Zr", 0.2979, 0.3733, 0.7679], ["O", 0.7075, 0.6401, 0.6249], ["Zr", 0.1118, 0.2208, 0.6848], ["O", 0.1234, 0.1127, 0.4573], ["Al", 0.5137, 0.9026, 0.5926], ["Al", 0.7225, 0.3026, 0.8424], ["O", 0.2124, 0.7588, 0.7118], ["O", 0.6192, 0.118, 0.4542], ["O", 0.7723, 0.3442, 0.786], ["O", 0.8101, 0.7511, 0.8103], ["O", 0.6862, 0.1982, 0.8877], ["O", 0.6878, 0.1857, 0.5834], ["O", 0.1234, 0.6167, 0.4574], ["Zr", 0.1635, 0.8333, 0.8308], ["O", 0.0646, 0.2508, 0.5499], ["O", 0.2874, 0.2357, 0.8147], ["O", 0.5074, 0.8162, 0.6418], ["Al", 0.8639, 0.8985, 0.8336], ["Al", 0.1073, 0.1056, 0.928], ["O", 0.7275, 0.5136, 0.948], ["Al", 0.5289, 0.2053, 0.9074], ["Al", 0.5727, 0.5623, 0.5265], ["Al", 0.4241, 0.8199, 0.5089], ["O", 0.3891, 0.8809, 0.9851], ["O", 0.8751, 0.3311, 0.8638], ["O", 0.729, 0.2872, 0.4965], ["O", 0.133, 0.3832, 0.6552], ["Al", 0.9694, 0.3808, 0.5379], ["O", 0.4616, 0.2772, 0.63], ["Al", 0.9655, 0.4658, 0.8587], ["Al", 0.6497, 0.7632, 0.8243], ["O", 0.0766, 0.7219, 0.7862], ["Al", 0.2305, 0.269, 0.5437], ["O", 0.0981, 0.3832, 0.8678], ["O", 0.1695, 0.1835, 0.884], ["O", 0.2514, 0.8341, 0.6367], ["O", 0.5392, 0.7234, 0.5334], ["O", 0.4583, 0.8181, 0.7215], ["Al", 0.6083, 0.0487, 0.8404], ["Al", 0.9307, 0.0168, 0.6657], ["O", 0.0323, 0.1151, 0.6345], ["O", 0.6482, 0.4455, 0.8612], ["O", 0.8897, 0.5281, 0.6523], ["O", 0.4842, 0.9413, 0.4819], ["O", 0.9764, 0.3444, 0.7215], ["O", 0.2935, 0.7666, 0.4851], ["Al", 0.2738, 0.5696, 0.8901], ["O", 0.242, 0.0106, 0.9424], ["Al", 0.0686, 0.0985, 0.5783], ["Al", 0.9677, 0.894, 0.5386], ["O", 0.1108, 0.9358, 0.5656], ["O", 0.5692, 0.9084, 0.8127], ["Al", 0.9307, 0.3527, 0.7759], ["O", 0.3827, 0.5536, 0.6317], ["Al", 0.5092, 0.7115, 0.9086], ["O", 0.2977, 0.3951, 0.5727], ["O", 0.276, 0.2669, 0.491], ["O", 0.999, 0.22, 0.8021], ["Al", 0.5758, 0.8836, 0.6898], ["Al", 0.1176, 0.7923, 0.667], ["Al", 0.439, 0.419, 0.6022], ["O", 0.8841, 0.361, 0.9832], ["O", 0.6805, 0.2739, 0.6943], ["O", 0.2735, 0.9781, 0.8512], ["O", 0.0269, 0.5061, 0.5706], ["O", 0.705, 0.7979, 0.7017], ["O", 0.6294, 0.5155, 0.7248], ["O", 0.9044, 0.6205, 0.7287], ["O", 0.9826, 0.868, 0.6647], ["O", 0.9496, 0.5015, 0.8033], ["Al", 0.0145, 0.2333, 0.8617], ["Al", 0.2662, 0.0769, 0.8048], ["O", 0.9874, 0.9259, 0.4848], ["Zr", 0.8473, 0.5855, 0.5861], ["O", 0.9099, 0.0366, 0.5619], ["O", 0.3811, 0.8839, 0.5608], ["O", 0.2451, 0.1461, 0.5824], ["O", 0.9758, 0.4359, 0.4858], ["Al", 0.4767, 0.4509, 0.8538], ["O", 0.5451, 0.0461, 0.697], ["O", 0.5421, 0.6962, 0.791], ["O", 0.9843, 0.0931, 0.7145], ["O", 0.1205, 0.6318, 0.6523], ["O", 0.5528, 0.7157, 0.9615], ["O", 0.8781, 0.8787, 0.989], ["O", 0.7476, 0.9757, 0.8646], ["O", 0.8777, 0.7704, 0.5601], ["O", 0.0263, 0.726, 0.9537], ["O", 0.5244, 0.1986, 0.9616], ["O", 0.2937, 0.1234, 0.6744], ["Al", 0.9283, 0.656, 0.7831], ["O", 0.3003, 0.464, 0.842], ["O", 0.2031, 0.2422, 0.7401], ["O", 0.3059, 0.7661, 0.7947], ["O", 0.2373, 0.5196, 0.9424], ["O", 0.7767, 0.0426, 0.643], ["O", 0.4895, 0.0507, 0.6141], ["O", 0.1659, 0.5061, 0.7507], ["Al", 0.4006, 0.1078, 0.7193], ["Al", 0.2592, 0.3123, 0.8653], ["Zr", 0.7487, 0.6285, 0.6868], ["O", 0.8769, 0.9905, 0.7902], ["Zr", 0.0293, 0.5045, 0.6927], ["O", 0.0643, 0.1855, 0.972], ["O", 0.214, 0.686, 0.5681], ["O", 0.743, 0.0443, 0.9563], ["O", 0.5683, 0.4301, 0.5663], ["Al", 0.3598, 0.1441, 0.622], ["O", 0.1281, 0.9995, 0.791], ["Al", 0.0095, 0.7092, 0.8999], ["O", 0.4899, 0.4394, 0.7921], ["O", 0.7281, 0.6026, 0.5363], ["Zr", 0.6162, 0.3186, 0.7512]]}, "definitions": "The barrier for holes is the channel's valence edge less the insulator's, and that for electrons is the insulator's conduction edge less the channel's. By our own rule, the glass's valence edge passes over one filled level for every 20 anions, which in oxides usually puts it 0.2 to 0.7 eV under the highest, and with nitrogen can put it further. Its conduction edge passes over up to as many empty levels that are spread over fewer than ten atoms.", "run_times": ["r²SCAN and HSE06 on the channel's crystal in our DFT code (8 atoms): 26 s on 16 vCPUs (Intel Xeon).", "melt, quench and vibrations of the glass with PET-MAD, 6 runs (117 atoms): 1,742 to 2,036 s each on 4 vCPUs (AMD EPYC).", "r²SCAN relaxation of the glass in our DFT code, 6 runs (117 atoms): 76 to 155 s each on 16 vCPUs (AMD EPYC).", "levels of the glass in our DFT code, once with HSE06 and twice with dielectric-dependent PBE0, 6 runs (117 atoms): 183 to 351 s each on 16 vCPUs (AMD EPYC, Intel Xeon).", "melt and quench of the insulator on the channel with PET-MAD, 10 runs (234 atoms): 627 to 1,438 s each on 16 vCPUs (AMD EPYC, Intel Xeon).", "r²SCAN relaxation of the stack in our DFT code, 10 runs (234 atoms): 113 to 273 s each on 16 vCPUs (AMD EPYC, Intel Xeon)."]}